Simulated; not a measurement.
{"formula": "LaBO3", "space_group": "P-1", "property": "Bader charges", "method": {"name": "r²SCAN, with Bader's analysis of the density", "program": "our DFT code", "known_error": "In our tests on over 100 crystals, our DFT code's and VASP's mean charges of an element differed by 0.01 e in the median, and by about 0.3 e at most, in perchlorates, where our DFT code's match a calculation with all the electrons."}, "notes": ["A Bader charge is not an oxidation state: in a salt it's usually smaller, and in an alloy it also counts how the atoms share the space.", "Our own script averages the atoms' charges, and gives any maximum of the density on a bond between two like atoms of a non-metal or metalloid to those atoms.", "The remaining notes are on the crystal's structure and ground state.", "The gap in r²SCAN is typically 20 to 30% too narrow, by our tests."], "values": {"mean_charges_e": {"La": 2.26, "B": 2.4, "O": -1.55}, "mean_basin_volumes_Å3": {"La": 18.2, "B": 1.6, "O": 15.2}}, "structure": {"cell": {"a": 6.488, "b": 6.656, "c": 6.654, "alpha": 95.72, "beta": 104.7, "gamma": 106.53}, "sites": [["La", "2i", 0.0565, 0.2005, 0.2843], ["La", "2i", 0.4522, 0.7418, 0.1713], ["B", "2i", -0.0135, 0.2654, 0.77], ["B", "2i", 0.486, 0.7538, 0.7235], ["O", "2i", 0.07, 0.5554, 0.2553], ["O", "2i", 0.1167, 0.8686, 0.1109], ["O", "2i", 0.1241, 0.1961, 0.672], ["O", "2i", 0.3523, 0.8575, 0.7899], ["O", "2i", 0.4127, 0.3589, 0.1394], ["O", "2i", 0.4522, 0.2233, 0.4558]], "relaxed_in": "r²SCAN", "starting_structure": "a calculated one from the Open Quantum Materials Database"}, "ground_state": {"method": "r²SCAN", "program": "our DFT code", "energy_above_hull_meV_per_atom": 19, "magnetic_order": "none"}, "notes_on_the_results": {"notes": ["The remaining notes are on the crystal's structure and ground state.", "The crystal lies 19 meV per atom above another structure of this formula, a measured one (COD 2208746) in space group Pnma."]}, "run_times": {"this_property": ["Our DFT code, r²SCAN single point with Bader charges (20 atoms, 180 k-points): 21 s on 16 vCPUs (AMD EPYC)."]}}